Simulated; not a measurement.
{"material": "amorphous SiO₂/largely crystalline HfO₂ with an oxide layer of 75% Rb and 25% U", "family": "dipole layers between amorphous silica and largely crystalline hafnia", "design": {"dopant": "Rb", "codopant": "U", "share": 25}, "added_cations_1e14_per_cm2": {"Rb": 5.44, "U": 1.81}, "method": "Learned potentials made this structure. NEP89 quenched the two films, and PET-MAD relaxed them, and then, with every mass set to 25 u, melted the middle of the stack at 5000 K, held it at 3200 K for 4.5 ps, cooled it to 1400 K in 9 ps and then to 100 K, and relaxed it. r²SCAN at 500 eV (PAW, Γ point, dipole correction) then relaxed it for up to 12 steps, towards 0.12 eV/Å. Atoms tagged 0 stayed where the potentials put them, and those tagged 2 moved as one body. The undoped stacks' and crystalline oxides' values were calculated beforehand in the DFT code, with the same PAW files. A threshold shift is the vacuum step of a blank, which is the same stack with a layer of HfO₂, less this stack's.", "check_against_measurements": "This method missed its check: for six elements, differences between mean shifts were 0.32 V off, where 0.25 was allowed and predicting no change gives 0.44. That supports a large change's direction, and not its size. The other quantities are unchecked. No measured shift was compared for Rb. No measured shift was compared for U.", "limits": "There is no silicon channel, gate metal or fixed charge, and the layer was put at the interface by hand. The potentials have no explicit long-range electrostatics. PET-MAD's energies favour large dipoles more than r²SCAN's do, so it probably exaggerates differences between layers. The slab's free faces can set its gap. The melt's height is fixed by an assumed volume for each oxide, which the added thickness mostly repeats.", "note": "This is one small glass. Its step scatters from glass to glass by 0.6 to 1.2 V, depending on the layer, so only the mean of many is a prediction. A state's shares are as the DFT code divides it among the atoms, and another division would give other shares.", "zero_of_the_shifts": "The blank only adds HfO₂ to HfO₂, which should shift nothing, yet its vacuum step lies 0.26 ± 0.05 V from that of the stack with no layer, for an unknown cause. So the zero of these shifts is unsure by about that much, and those from the blank were mostly more negative than the measured ones.", "threshold_shift_of_all_cells_V": {"mean": -1.321, "standard_error": 0.109, "cells": 113, "mean_from_the_stack_with_no_layer": -1.048}, "r2SCAN": {"vacuum_step_hafnia_less_silica_eV": -0.884, "slab_gap_eV": 1.469, "highest_filled_state_shares": {"O": 0.93, "Si": 0.04, "Hf": 0.0, "Rb": 0.02, "U": 0.0}, "lowest_empty_state_shares": {"O": 0.09, "Si": 0.0, "Hf": 0.0, "Rb": 0.0, "U": 0.91}, "threshold_shift_V": -0.893, "largest_force_left_eV_per_angstrom": 0.119, "dopants": {"Rb": {"effective_coordination_number": 5.52, "oxygen_bond_angstrom": 2.922, "share_of_its_oxygens_on_Si": 0.79, "share_of_its_oxygens_on_Hf": 0.33}, "U": {"effective_coordination_number": 4.23, "oxygen_bond_angstrom": 1.987, "share_of_its_oxygens_on_Si": 0.4, "share_of_its_oxygens_on_Hf": 0.3}}, "Si_O_Si_bridges": 39, "oxygens_on_one_Si": 18, "O_O_bonds": 0}, "structure_from_the_learned_potentials": {"cell_angstrom": [10.5, 10.5, 30.0], "elements": "O O Si O Si Si Si O O O O Si O O O O O O O Si O Si O Si O Si Si O O Si O Si O O O O O Si O O Si O Si Si O O Si O O O O Si Si O O O Si O Si O O O O O O O O Si O Si Si O O O O O Hf O O Hf Hf Hf O O Hf O O O O O Hf O O Hf Hf Hf Hf O O O O O Hf O Hf O O O Hf O O O O O O O Hf Hf Hf Hf Hf O Hf Hf O O O O O O Hf O O Hf O O O Hf O O Hf O O O Rb U O Rb O O Rb U O Rb O Rb O O O Rb O", "tags": "10101110010010010110101010010010010000111011101000000100111001110110001011212111111121122221121212111121122121122222111111212111111121111221111111111111111111111", "positions_angstrom": [[3.61, 1.266, 10.008], [4.858, 1.587, 7.608], [5.049, 6.934, 9.515], [4.294, 5.002, 6.686], [1.003, 3.989, 10.798], [2.625, 1.859, 11.276], [5.581, 3.327, 16.009], [9.667, 4.363, 6.091], [8.791, 8.791, 8.234], [1.681, 0.793, 12.106], [9.619, 6.216, 7.754], [8.195, 3.984, 6.712], [4.395, 6.011, 10.652], [8.882, 0.385, 5.139], [7.023, 5.058, 6.355], [10.144, 4.211, 9.99], [2.601, 3.229, 5.875], [10.209, 2.601, 19.183], [7.923, 2.605, 10.583], [2.325, 1.642, 5.976], [2.35, 9.104, 15.737], [7.65, 1.052, 5.985], [6.496, 4.658, 15.7], [9.894, 7.629, 8.49], [5.834, 9.008, 12.806], [5.708, 5.776, 6.943], [1.197, 8.036, 6.215], [9.604, 5.934, 12.423], [0.794, 8.129, 7.812], [0.125, 5.529, 6.66], [5.803, 8.215, 10.146], [8.999, 10.402, 8.24], [2.305, 1.253, 7.579], [10.045, 8.421, 16.309], [0.942, 1.291, 5.233], [7.701, 0.554, 7.537], [5.988, 5.991, 8.531], [3.509, 1.893, 8.485], [7.094, 10.396, 10.894], [7.909, 7.837, 11.59], [3.092, 6.18, 11.697], [0.524, 9.231, 5.362], [6.602, 8.879, 11.45], [6.361, 6.981, 18.76], [0.586, 3.405, 12.281], [8.339, 3.732, 8.308], [9.874, 5.16, 13.907], [3.242, 3.494, 8.495], [4.696, 9.592, 7.051], [5.389, 7.23, 6.282], [7.774, 2.646, 5.932], [4.857, 0.524, 6.35], [4.173, 8.086, 6.959], [7.949, 5.332, 10.515], [3.883, 7.493, 8.453], [3.593, 0.827, 5.366], [8.563, 3.948, 9.873], [5.131, 5.984, 18.524], [8.832, 6.587, 11.165], [1.544, 5.079, 7.32], [6.196, 0.616, 5.452], [3.592, 5.448, 13.072], [3.356, 2.742, 12.374], [9.908, 7.256, 10.077], [0.556, 6.672, 5.594], [9.299, 0.512, 9.688], [1.92, 5.271, 10.932], [10.387, 0.167, 5.719], [2.803, 8.039, 6.098], [2.924, 4.26, 7.09], [8.285, 0.996, 10.876], [10.269, 0.291, 7.33], [7.704, 2.542, 20.406], [8.557, 0.96, 22.08], [6.143, 4.468, 23.037], [4.977, 3.444, 17.548], [1.868, 6.215, 24.014], [5.067, 6.203, 21.643], [5.104, 2.734, 21.576], [1.413, 6.072, 20.351], [8.169, 5.253, 16.608], [9.098, 0.793, 19.981], [3.135, 0.842, 20.343], [8.589, 7.786, 22.063], [9.554, 0.966, 23.792], [8.499, 4.552, 21.931], [3.123, 5.069, 16.137], [6.142, 0.968, 23.044], [8.34, 2.716, 24.138], [3.198, 7.966, 23.975], [7.031, 6.22, 22.419], [7.726, 4.19, 18.433], [9.321, 3.595, 13.978], [1.869, 9.712, 24.017], [4.111, 7.924, 22.146], [7.032, 2.717, 22.419], [1.686, 2.633, 20.195], [8.338, 6.21, 24.134], [5.758, 8.496, 18.638], [0.608, 4.262, 20.794], [7.208, 6.792, 20.203], [2.06, 6.263, 18.548], [9.555, 4.466, 23.779], [0.593, 0.877, 20.716], [6.708, 2.294, 18.358], [3.194, 0.964, 23.965], [0.117, 2.708, 23.075], [2.139, 3.141, 18.248], [7.032, 9.718, 22.422], [2.504, 9.739, 18.483], [2.601, 6.252, 22.129], [8.337, 9.712, 24.144], [0.116, 6.214, 23.078], [0.116, 9.712, 23.087], [6.141, 7.968, 23.046], [0.829, 4.461, 24.851], [4.109, 4.466, 22.09], [4.108, 1.034, 22.149], [4.479, 9.806, 19.353], [9.112, 4.173, 19.916], [2.746, 4.206, 14.411], [8.978, 6.024, 14.948], [9.554, 7.966, 23.787], [9.108, 7.919, 20.103], [3.196, 4.468, 23.963], [3.283, 8.269, 20.34], [2.632, 9.727, 22.226], [9.816, 6.081, 19.57], [8.19, 0.995, 18.268], [5.436, 0.919, 18.937], [3.517, 4.888, 18.1], [3.149, 4.425, 20.237], [0.828, 0.966, 24.861], [0.625, 2.7, 17.026], [5.128, 9.751, 21.409], [9.8, 4.093, 16.831], [0.584, 7.906, 20.875], [1.867, 2.713, 24.012], [0.827, 7.96, 24.859], [7.911, 9.636, 20.514], [1.59, 9.642, 20.403], [4.504, 3.098, 14.845], [7.568, 6.905, 17.642], [2.622, 2.682, 22.142], [4.898, 7.221, 14.78], [1.012, 9.238, 17.082], [9.061, 1.005, 12.264], [2.098, 9.344, 9.996], [6.619, 2.094, 16.301], [0.449, 0.749, 17.137], [4.076, 0.339, 13.929], [0.095, 1.888, 13.452], [1.434, 2.662, 15.109], [0.566, 8.3, 13.48], [10.261, 0.47, 14.561], [5.898, 3.903, 12.371], [10.196, 9.45, 19.128], [2.639, 7.658, 11.898], [0.961, 5.252, 14.168], [7.729, 9.974, 16.052], [1.632, 2.637, 10.213]]}, "structure_after_r2SCAN": {"cell_angstrom": [10.5, 10.5, 30.0], "elements": "O O Si O Si Si Si O O O O Si O O O O O O O Si O Si O Si O Si Si O O Si O Si O O O O O Si O O Si O Si Si O O Si O O O O Si Si O O O Si O Si O O O O O O O O Si O Si Si O O O O O Hf O O Hf Hf Hf O O Hf O O O O O Hf O O Hf Hf Hf Hf O O O O O Hf O Hf O O O Hf O O O O O O O Hf Hf Hf Hf Hf O Hf Hf O O O O O O Hf O O Hf O O O Hf O O Hf O O O Rb U O Rb O O Rb U O Rb O Rb O O O Rb O", "tags": "10101110010010010110101010010010010000111011101000000100111001110110001011212111111121122221121212111121122121122222111111212111111121111221111111111111111111111", "positions_angstrom": [[3.62, 1.259, 9.994], [4.858, 1.587, 7.608], [5.066, 6.952, 9.507], [4.294, 5.002, 6.686], [1.045, 4.018, 10.794], [2.677, 1.884, 11.267], [5.68, 3.349, 15.916], [9.667, 4.363, 6.091], [8.791, 8.791, 8.234], [1.715, 0.837, 12.104], [9.619, 6.216, 7.754], [8.195, 3.984, 6.712], [4.427, 6.024, 10.642], [8.882, 0.385, 5.139], [7.023, 5.058, 6.355], [10.147, 4.173, 10.034], [2.601, 3.229, 5.875], [10.34, 2.532, 19.032], [7.903, 2.614, 10.57], [2.325, 1.642, 5.976], [2.367, 9.129, 15.538], [7.65, 1.052, 5.985], [6.573, 4.696, 15.628], [9.894, 7.629, 8.49], [5.876, 9.0, 12.825], [5.708, 5.776, 6.943], [1.197, 8.036, 6.215], [9.675, 5.965, 12.387], [0.794, 8.129, 7.812], [0.125, 5.529, 6.66], [5.83, 8.225, 10.142], [8.999, 10.402, 8.24], [2.305, 1.253, 7.579], [10.141, 8.559, 16.064], [0.942, 1.291, 5.233], [7.701, 0.554, 7.537], [5.988, 5.991, 8.531], [3.509, 1.893, 8.485], [7.108, 10.405, 10.918], [7.937, 7.85, 11.585], [3.108, 6.211, 11.648], [0.524, 9.231, 5.362], [6.624, 8.882, 11.457], [6.481, 6.954, 18.656], [0.78, 3.492, 12.329], [8.339, 3.732, 8.308], [9.948, 5.226, 13.878], [3.242, 3.494, 8.495], [4.696, 9.592, 7.051], [5.389, 7.23, 6.282], [7.774, 2.646, 5.932], [4.857, 0.524, 6.35], [4.173, 8.086, 6.959], [7.974, 5.351, 10.502], [3.883, 7.493, 8.453], [3.593, 0.827, 5.366], [8.565, 3.951, 9.873], [5.262, 5.956, 18.383], [8.858, 6.602, 11.152], [1.544, 5.079, 7.32], [6.196, 0.616, 5.452], [3.597, 5.476, 13.02], [3.458, 2.76, 12.327], [9.936, 7.271, 10.073], [0.556, 6.672, 5.594], [9.297, 0.518, 9.686], [1.944, 5.32, 10.848], [10.387, 0.167, 5.719], [2.803, 8.039, 6.098], [2.924, 4.26, 7.09], [8.285, 1.014, 10.87], [10.269, 0.291, 7.33], [7.843, 2.471, 20.26], [8.68, 0.894, 21.936], [6.269, 4.404, 22.897], [5.082, 3.406, 17.461], [1.994, 6.151, 23.874], [5.188, 6.138, 21.514], [5.239, 2.668, 21.431], [1.505, 6.006, 20.255], [8.266, 5.244, 16.54], [9.219, 0.716, 19.823], [3.264, 0.779, 20.199], [8.712, 7.728, 21.923], [9.68, 0.902, 23.652], [8.621, 4.482, 21.789], [3.223, 5.06, 16.056], [6.268, 0.904, 22.905], [8.466, 2.652, 23.999], [3.324, 7.902, 23.836], [7.157, 6.157, 22.279], [7.827, 4.153, 18.327], [9.368, 3.66, 13.894], [1.995, 9.648, 23.878], [4.244, 7.863, 22.017], [7.158, 2.653, 22.28], [1.83, 2.56, 20.07], [8.464, 6.146, 23.994], [5.88, 8.462, 18.498], [0.727, 4.175, 20.678], [7.303, 6.747, 20.102], [2.167, 6.216, 18.466], [9.681, 4.403, 23.639], [0.713, 0.812, 20.578], [6.831, 2.251, 18.226], [3.32, 0.9, 23.825], [0.243, 2.644, 22.936], [2.261, 3.098, 18.121], [7.158, 9.654, 22.282], [2.629, 9.647, 18.332], [2.727, 6.188, 21.994], [8.463, 9.648, 24.005], [0.242, 6.15, 22.938], [0.242, 9.648, 22.947], [6.267, 7.904, 22.906], [0.955, 4.397, 24.712], [4.242, 4.401, 21.966], [4.241, 0.971, 22.022], [4.599, 9.765, 19.22], [9.242, 4.1, 19.786], [2.799, 4.211, 14.344], [9.033, 6.081, 14.898], [9.68, 7.902, 23.648], [9.218, 7.852, 19.959], [3.322, 4.404, 23.824], [3.412, 8.227, 20.213], [2.767, 9.672, 22.092], [9.934, 6.012, 19.474], [8.317, 0.957, 18.103], [5.567, 0.866, 18.792], [3.632, 4.851, 18.009], [3.282, 4.352, 20.109], [0.954, 0.902, 24.721], [0.702, 2.667, 16.976], [5.265, 9.694, 21.269], [9.93, 4.123, 16.769], [0.69, 7.858, 20.758], [1.993, 2.649, 23.872], [0.953, 7.897, 24.719], [8.032, 9.573, 20.37], [1.717, 9.57, 20.286], [4.58, 3.121, 14.771], [7.746, 6.902, 17.596], [2.758, 2.616, 22.007], [4.726, 7.332, 14.805], [1.111, 9.186, 16.98], [9.103, 1.058, 12.237], [2.091, 9.379, 9.964], [6.732, 2.117, 16.159], [0.637, 0.699, 17.05], [4.112, 0.401, 13.941], [0.127, 1.948, 13.42], [1.491, 2.656, 15.019], [0.542, 8.412, 13.327], [10.19, 0.594, 14.557], [5.984, 4.019, 12.406], [10.319, 9.378, 18.981], [2.662, 7.694, 11.844], [1.022, 5.321, 14.175], [7.761, 9.964, 15.798], [1.663, 2.659, 10.218]]}, "run_times": ["melt and quench of 2 cells with the learned potential PET-MAD, 64 runs (161 atoms): 2,244 to 7,553 s each on 4 vCPUs (AMD EPYC, Intel Xeon).", "r²SCAN relaxation, 122 runs (161 atoms): 326 to 2,683 s each on 16 vCPUs (AMD EPYC, Intel Xeon).", "HSE06 single point, 2 runs (161 atoms): 611 to 837 s each on 16 vCPUs (AMD EPYC)."]}